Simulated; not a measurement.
{"formula": "BaCa4Se5", "space_group": "C2/m", "property": "electronic permittivity and Born charges", "method": {"name": "HSE06 perturbation theory, with the ions held, on the structure from r²SCAN+rVV10", "program": "dft", "known_error": "In our tests of HSE06 on 19 crystals without moments, the electronic permittivity was typically 2% from the measured one, and at worst 35% too low."}, "notes": ["The indices and the reflectance, at normal incidence, hold well below the gap and above the vibrations, and the polarisability is by Clausius and Mossotti's relation. A single permittivity is a mean over directions, and the single index and the reflectance follow from the mean electronic permittivity. The principal indices are listed lowest first, and the birefringence is their spread.", "Tensors have x along a and y in the plane of a and b, and a Born tensor is that of the atom at its site's listed position, with a row for each direction of the field. An element's sites are numbered in the structure's order.", "The structure's stability wasn't tested in HSE06.", "The remaining notes are on the crystal's structure and ground state.", "The gap in r²SCAN+rVV10 is typically 20 to 30% too narrow, by our tests."], "caution": "Some of these results are doubtful; see the notes after them.", "values": {"electronic_permittivity": 4.97, "refractive_index": 2.23, "principal_refractive_indices": [2.226, 2.229, 2.234], "birefringence": 0.008, "reflectance_below_the_gap": 0.145, "electronic_polarisability_Å3_per_formula_unit": 37.8, "electronic_permittivity_tensor": [[4.97, 0, -0.01], [0, 4.96, 0], [-0.01, 0, 4.98]], "born_charges_e": [{"site": "Ba", "mean": 2.58, "tensor": [[2.67, 0, -0.04], [0, 2.43, 0], [-0.09, 0, 2.62]]}, {"site": "Ca1", "mean": 2.32, "tensor": [[2.24, 0, -0.04], [0, 2.37, 0], [-0.03, 0, 2.35]]}, {"site": "Ca2", "mean": 2.33, "tensor": [[2.37, 0, 0.04], [0, 2.34, 0], [0.06, 0, 2.27]]}, {"site": "Se1", "mean": -2.33, "tensor": [[-2.33, 0, 0.02], [0, -2.35, 0], [-0.04, 0, -2.32]]}, {"site": "Se2", "mean": -2.37, "tensor": [[-2.37, 0, -0.04], [0, -2.37, 0], [-0.04, 0, -2.39]]}, {"site": "Se3", "mean": -2.4, "tensor": [[-2.42, 0, 0.05], [0, -2.38, 0], [0.08, 0, -2.38]]}]}, "structure": {"cell": {"a": 14.204, "b": 4.271, "c": 10.528, "beta": 119.5}, "sites": [["Ba", "2a", 0, 0, 0], ["Ca", "4i", 0.2003, 0, 0.7922], ["Ca", "4i", 0.4026, 0, 0.5984], ["Se", "2c", 0, 0, 0.5], ["Se", "4i", 0.2058, 0, 0.3143], ["Se", "4i", 0.3904, 0, 0.1106]], "relaxed_in": "r²SCAN+rVV10", "starting_structure": "a calculated one from the Alexandria database"}, "ground_state": {"method": "r²SCAN+rVV10", "program": "dft", "energy_above_hull_meV_per_atom": 38, "magnetic_order": "none"}, "notes_on_the_results": {"notes": ["Those differ slightly, which adds to the error of any difference between the runs, and can by itself fail a check.", "The field's k-mesh was a little too coarse. So HSE06's response is corrected by two thirds of the change that r²SCAN shows from that mesh to a converged one, since HSE06's electronic permittivity changed by about that share in our tests. Uncorrected, the mean electronic permittivity is 4.92."]}, "run_times": {"this_property": ["HSE06 single point (10 atoms, 24 k-points): 18 s on 16 vCPUs (Intel Xeon).", "HSE06 DFPT permittivity and Born charges with their ground state (10 atoms, 24 k-points): 17 min on 16 vCPUs (AMD EPYC).", "r²SCAN DFPT permittivity and Born charges with their ground state (10 atoms, 24 k-points): 90 s on 16 vCPUs (Intel Xeon).", "r²SCAN DFPT permittivity and Born charges with their ground state (10 atoms, 81 k-points, further k-points of its own for the field's response): 25 s on 16 vCPUs (AMD EPYC).", "Together these used 5.2 vCPU-hours."]}}